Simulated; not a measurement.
{"formula": "Ba3Ir2O7", "space_group": "I4/mmm", "property": "relaxed structure and formation energy", "method": {"name": "r²SCAN", "program": "Our DFT code, and our DFT code for spin–orbit coupling, in r²SCAN's locally collinear form", "known_error": "On oxides and halides in our tests, it missed measured formation enthalpies by 0.07 eV per atom and volumes by 1% on average. Its competing phases and elements may have used any of our builds. Put on one zero, their energies agreed within 0.13 meV per atom in nine of ten, but about one magnetic run in fifty ended in another state."}, "notes": ["A learned potential took the relaxation's first steps, and DFT finished it. No distortion of lower symmetry was looked for, except any that an order of spins or orbitals brings, so the crystal may be unstable against one.", "The values with spin–orbit coupling rest on a further run, with no atom moved and the spins started along c. All the others leave it out. In our tests on six compounds, our DFT code and VASP differed by 0.01 eV per atom on average in the coupling's effect on the formation energy.", "The hull is built from a list of measured and predicted phases of these elements, in the same method. Most of those were relaxed by a learned potential and then loosely by DFT, which in a few left the potential's cell as it was.", "In our tests the cohesive energies of 22 transition metals missed by 0.4 eV per atom on average, and a compound carries its elements' errors in proportion.", "The states at the Fermi level are averaged over about 0.1 eV.", "A label such as Ba1 counts that element's sites, in the structure's order.", "The formation energy is relative to bcc Ba, fcc Ir and O₂ molecules.", "Without a U, r²SCAN can turn an insulating oxide or halide with moments into a metal.", "The magnetic orders were compared without spin–orbit coupling, which is strong on Ir, and can change which is lowest.", "r²SCAN can give a metal moments that are too large, or that the real one lacks, and can choose the wrong order."], "values": {"formation_energy_eV_per_atom": -1.965, "energy_above_hull_meV_per_atom": 55, "cohesive_energy_eV_per_atom": 5.32, "band_gap_eV": 0.0, "states_at_fermi_level_per_eV_per_atom": 0.42, "unenhanced_sommerfeld_coefficient_mJ_per_K2_per_mol_of_atoms": 1.0, "density_g_per_cm3": 8.72, "volume_Å3_per_atom": 14.42, "magnetic_order": "antiferromagnetic", "kind_of_order_is_decided_in_this_method": true, "net_moment_μB_per_formula_unit": 0.0, "formation_energy_with_spin_orbit_eV_per_atom": -1.995, "band_gap_with_spin_orbit_eV": 0.0, "states_at_fermi_level_with_spin_orbit_per_eV_per_atom": 0.45, "dimensions_of_bonding": 3, "is_polar": false, "nearest_neighbours_Å": {"Ir–O": 2.01, "Ba–O": 2.69}, "neighbours": {"Ba1": "12 O (4 at 2.84 and 8 at 2.87 Å) [BaO₁₂ cuboctahedron]", "Ba2": "9 O (1 at 2.69, 4 at 2.76 and 4 at 2.84 Å)", "Ir": "6 O (4 at 2.01, 1 at 2.02 and 1 at 2.07 Å) [IrO₆ octahedron]", "O1": "2 Ir at 2.07 Å (180° apart) and 4 Ba at 2.84 Å", "O2": "1 Ir at 2.02 Å and 5 Ba (1 at 2.69 and 4 at 2.84 Å)", "O3": "2 Ir at 2.01 Å (179° apart) and 4 Ba (2 at 2.76 and 2 at 2.87 Å)"}, "shortest_distances_of_other_pairs_Å": {"Ba–Ir": 3.41, "Ba–Ba": 3.96}, "lowest_mixture_of_other_formulas": [{"formula": "Ba4Ir3O10", "space_group": "Cmce", "share_of_atoms": 0.809, "formation_energy_eV_per_atom": -1.971, "structure_is_from": "the Materials Project"}, {"formula": "Ba5Ir2O9", "space_group": "P321", "share_of_atoms": 0.191, "formation_energy_eV_per_atom": -2.23, "structure_is_by_analogy": true}], "energy_above_that_mixture_meV_per_atom": 55}, "structure": {"cell": {"a": 4.014, "c": 21.484}, "sites": [["Ba", "2a", 0, 0, 0], ["Ba", "4e", 0, 0, 0.1842], ["Ir", "4e", 0, 0, 0.4037], ["O", "2b", 0, 0, 0.5], ["O", "4e", 0, 0, 0.3095], ["O", "8g", 0, 0.5, 0.0958]], "relaxed_in": "r²SCAN", "before_relaxation": {"source": "a calculated one from the Alexandria database", "space_group": "I4/mmm", "cell": {"a": 4.068, "c": 21.685}, "sites": [["Ba", "2a", 0, 0, 0], ["Ba", "4e", 0, 0, 0.1839], ["Ir", "4e", 0, 0, 0.4038], ["O", "2b", 0, 0, 0.5], ["O", "4e", 0, 0, 0.3096], ["O", "8g", 0, 0.5, 0.0961]]}}, "notes_on_the_results": {"notes": ["Through its 12 O, Ba1 shares faces with 6 Ba and 8 Ir, and corners with 12 Ba. Through its 9 O, Ba2 shares faces with 5 Ba and 4 Ir, edges with 4 Ba, and corners with 8 Ba and 1 Ir. Through its 6 O, Ir shares faces with 8 Ba, and corners with 1 Ba and 5 Ir (Ir–O–Ir 179 to 180°).", "Another structure of this formula, one built by analogy in space group Ccce, lies 4 meV per atom below the crystal, which counts as a tie, and has nearly the same volume.", "Spin–orbit coupling takes its largest spin moment from 0.35 to 0.15 μB.", "The run with the coupling was started afresh, and also from larger moments. The starts ended within 0.1 meV per atom of each other, and the first is given.", "With spin–orbit coupling, Ir's spin density can point many ways within each atom, and r²SCAN has no unique form for that. The run with it takes the locally collinear form, which follows the spin's direction at each point. The gap and Ir's spin can depend strongly on that choice, and on the code. The projected form, which is our DFT code's default and takes only the spin along one axis, tends to give narrower gaps, and the multicollinear form wider ones. None is known to be the most accurate. We haven't tested this form's energies or densities of states against another code."]}, "run_times": {"relaxation_and_ground_state": ["The learned potential PET-MAD, first guess at the structure, which DFT may not use (12 atoms): 11 s on 4 vCPUs (Intel Xeon).", "Our DFT code, r²SCAN single point, 18 runs: from 6 s (12 atoms, 100 k-points, spin-polarised, light settings) to 50 s (12 atoms, 576 k-points, spin-polarised) on 4 vCPUs, summing to 5.5 min.", "Our DFT code, r²SCAN single point, 2 runs (24 atoms, spin-polarised, light settings): 3 s (72 k-points) and 3 s (100 k-points) on one H100 GPU.", "Our DFT code, r²SCAN single point (24 atoms, 72 k-points, spin-polarised, light settings): 12 s on 16 vCPUs (Intel Xeon).", "Our DFT code, r²SCAN relaxation, 3 runs (12 atoms, 243 k-points, spin-polarised): from 15 s (5 steps) to 55 s (4 steps) on 4 vCPUs, summing to 1.8 min.", "Our DFT code, r²SCAN relaxation (12 atoms, 576 k-points, spin-polarised, 5 steps): 17 s on 16 vCPUs (AMD EPYC).", "Our DFT code, r²SCAN single point with band energies (12 atoms, 576 k-points, bands at 119 k-points, spin-polarised): 27 s on 16 vCPUs (Intel Xeon).", "Our DFT code, r²SCAN single point (12 atoms, 147 k-points, with the density of states on a finer mesh, spin-polarised): 2.1 min on 4 vCPUs (Intel Xeon).", "Our DFT code, r²SCAN+SOC single point, 2 runs (12 atoms, 147 k-points, with the density of states on a finer mesh): 5.3 to 7.3 min each on 4 vCPUs (Intel Xeon).", "Together these used 1.7 vCPU-hours and 6 s of an H100."]}}